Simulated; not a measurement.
{"formula": "HgInAlTe4", "space_group": "I-4", "property": "refractive index and optical absorption", "method": {"name": "r²SCAN with spin–orbit coupling, by independent particles, with the shift that would give HSE06's gap without the coupling, and without excitons, local fields or phonons", "program": "dft", "known_error": "In our tests it missed 15 measured gaps of compounds of Tl, Pb or Bi by 0.4 eV on average, mostly too low, and eight refractive indices were 4% too high."}, "notes": ["Each transition is smeared by 0.1 eV, which limits how well an onset is placed.", "The onsets share the error of HSE06's gap. In our tests on 150 semiconductors to which it gave 1 to 4 eV, HSE06 missed the measured gap by 0.3 eV on average, and was up to about 1 eV too narrow in ionic ones.", "The remaining notes are on the crystal's structure and ground state.", "The gap in r²SCAN+rVV10 is typically 20 to 30% too narrow, by our tests.", "With spin–orbit coupling a gap in r²SCAN+rVV10 is usually too narrow, so it needn't be nearer the real one than the gap without."], "caution": "Some of these results are doubtful; see the notes after them.", "values": {"refractive_index_at_long_wavelengths": 2.99, "electronic_permittivity": 8.93, "refractive_index_at_589_nm": 3.65, "refractive_index_at_589_nm_by_polarisation": {"across c": 3.7, "along c": 3.54}, "birefringence_at_long_wavelengths": 0.094, "birefringence_at_589_nm": 0.161, "abbe_number": null, "onset_of_direct_absorption_at_1_per_μm_eV": 1.63, "onset_above_band_gap_eV": 0.11, "onset_of_direct_absorption_at_10_per_μm_eV": 2.33, "direct_absorption_at_589_nm_per_μm": 4.2, "efficiency_of_an_ideal_solar_cell_0.5_μm_thick_by_direct_absorption_percent": 27.8}, "structure": {"cell": {"a": 6.186, "c": 12.236}, "sites": [["Hg", "2a", 0, 0, 0], ["In", "2c", 0, 0.5, 0.25], ["Al", "2b", 0, 0, 0.5], ["Te", "8g", 0.2089, 0.2609, 0.6329]], "relaxed_in": "r²SCAN+rVV10", "starting_structure": "a calculated one, made by putting other elements into a structure from the Materials Project or the Crystallography Open Database and relaxing it with the learned potential PET-OMat"}, "ground_state": {"method": "r²SCAN+rVV10", "program": "dft", "energy_above_hull_meV_per_atom": 0, "magnetic_order": "none"}, "notes_on_the_results": {"notes": ["Every transition is moved up by 0.34 eV, which without the coupling would make the least direct gap 1.79 eV, as in HSE06. The coupling narrows r²SCAN's least direct gap by 0.26 eV, to 1.19 eV, which the shift makes 1.52 eV. It narrows r²SCAN's band gap by 0.26 eV, and the same change turns the 1.79 eV in HSE06 into 1.52 eV.", "The absorption at 589 nm is rough: near that height above the edge, a sum on this k-mesh without the coupling is up to 20% off the converged absorption. The absorption that is given below without the coupling is the converged one.", "The polarisations' onsets lie close together: their spread, from where one reaches 1 per μm to where all do, is 0.03 eV.", "Up to 9 eV, the mean ε₂, smoothed by 0.1 eV, has peaks of 11 at 3.9 eV and 11 at 4.9 eV.", "Light of 589 nm lies above the direct gap, so the index there is the real part of a complex one, which we haven't tested and which can change fast with the wavelength. The mean index rises by 0.4720 from 656 to 486 nm, for an Abbe number of 5.6, which doesn't count, since the crystal absorbs at or near those wavelengths.", "Sunlight (AM1.5G) offers 28.2 mA/cm² above the band gap of 1.52 eV, of which a film 500 nm thick on a mirror, with no reflection at its front, absorbs 24.7. With only the radiative loss of a perfect absorber with that gap, a film's efficiency would be 27.8%.", "Without the coupling, by the same functional and shift, absorption would reach 1 per μm at 1.85 eV, which is 0.06 eV above its band gap of 1.79 eV; at 589 nm the absorption would be 2.8 per μm and the index 3.58; a film's efficiency would be 24.9%."]}, "run_times": {"this_property": ["r²SCAN single point, 2 runs (7 atoms): 13 s (36 k-points) and 16 s (200 k-points) on 4 vCPUs (Intel Xeon).", "r²SCAN single point with band energies, 2 runs (7 atoms, 36 k-points): 14 s (bands at 24 k-points) and 27 s (bands at 62 k-points) on 4 vCPUs (Intel Xeon).", "HSE06 single point with band energies (7 atoms, 75 k-points, bands at 5 k-points): 26 s on 16 vCPUs (AMD EPYC).", "r²SCAN+SOC single point with band energies (7 atoms, 36 k-points, with a search for the band edges over many further k-points): 9 s on 16 vCPUs (AMD EPYC).", "r²SCAN+SOC single point with independent-particle optics (7 atoms, 4×4×4 k-mesh, 16×16×16 k-mesh for the optics, 182 bands): 7.0 min on 16 vCPUs (AMD EPYC).", "r²SCAN single point with independent-particle optics (7 atoms, 4×4×4 k-mesh, 16×16×16 k-mesh for the optics, 91 bands): 2.0 min on 16 vCPUs (Intel Xeon).", "r²SCAN single point with independent-particle optics (7 atoms, 75 k-points, 91 bands, k·p interpolation between the k-points): 67 s on 4 vCPUs (Intel Xeon).", "Together these used 2.7 vCPU-hours."]}}